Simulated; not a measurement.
{"series": "A metal's adatom takes a ligand from the terrace and desorbs (the metal and its face: Ru on Ru(0001); the element that it takes: Br; its other ligands, which are O atoms: 0; the atoms of that element on the cell's terrace: 1)", "what_changes": "the atoms of that element that it already has", "about": "These values are gathered from the members' own records, and the series may have further members that aren't given here. A pair of members is compared in the methods that have both. The methods disagree on it if two put it in opposite orders, each by more than any stated margin, and it's otherwise too close to tell if one is within that margin. Signs are counted likewise. A percentage is null where the mean size is within the margin. Agreement between methods doesn't show that they're right.", "quantities": [{"quantity": "the barrier to the ligand's uptake, from the lowest earlier minimum, in eV", "methods_and_checks": ["Plane-wave PAW DFT on slabs in the DFT code, with no zero-point terms. A learned potential proposed the structures, r²SCAN+rVV10 converged them, and any other method is a single point on those. This sort of step hasn't been checked against measurements. In a related check of 14 measured bonds of H, O, Cl and I atoms to metals, r²SCAN+rVV10 overbound by a mean 12% (28% in the four with a halogen), where RPBE erred by 5%. RPBE has no dispersion term, so can put a state that dispersion binds, as it does a large adsorbed molecule, far too high. The methods' agreement is therefore also counted without it. Each member's path starts from just one arrangement. So a difference of several tenths of an eV, or as much as a barrier itself, may only reflect the side from which the ligand comes, or a missed path."], "members": [{"member": "0", "note": "Its own record lists a doubt. The barrier counts from before a move of 2.7 Å to the path's start, whose own saddle wasn't located. ", "r²SCAN+rVV10": 0.49, "rev-vdW-DF2": 0.48, "RPBE": 0.42}, {"member": "1", "note": "Its own record lists a doubt. It counts from a form of the surface 0.22 eV below the prepared one. The barrier counts from before a move of 3.6 Å to the path's start, whose own saddle wasn't located. ", "r²SCAN+rVV10": 0.42, "rev-vdW-DF2": 0.46, "RPBE": 0.68}], "agreement": {"margin": 0.03, "all methods but RPBE": {"on_each_member's_sign": {"agree": 2, "disagree": 0}, "on_each_pair's_order": {"agree": 0, "disagree": 0, "too_close_to_tell": 1}}, "all methods": {"on_each_member's_sign": {"agree": 2, "disagree": 0}, "on_each_pair's_order": {"agree": 0, "disagree": 1}}, "rev-vdW-DF2 against r²SCAN+rVV10": {"on_each_member's_sign": {"agree": 2, "disagree": 0}, "on_each_pair's_order": {"agree": 0, "disagree": 0, "too_close_to_tell": 1}, "mean_difference": 0.015, "mean_absolute_difference_as_percent_of_the_mean_size": 5.5, "mean_absolute_difference_in_changes_between_members_as_percent_of_their_mean_size": 71.4}, "RPBE against r²SCAN+rVV10": {"on_each_member's_sign": {"agree": 2, "disagree": 0}, "on_each_pair's_order": {"agree": 0, "disagree": 1}, "mean_difference": 0.095, "mean_absolute_difference_as_percent_of_the_mean_size": 36.3, "mean_absolute_difference_in_changes_between_members_as_percent_of_their_mean_size": 471.4}}}, {"quantity": "the reaction energy of the ligand's uptake, to the lowest adsorbed product found, in eV", "methods_and_checks": ["Plane-wave PAW DFT on slabs in the DFT code, with no zero-point terms. A learned potential proposed the structures, r²SCAN+rVV10 converged them, and any other method is a single point on those. This sort of step hasn't been checked against measurements. In a related check of 14 measured bonds of H, O, Cl and I atoms to metals, r²SCAN+rVV10 overbound by a mean 12% (28% in the four with a halogen), where RPBE erred by 5%. RPBE has no dispersion term, so can put a state that dispersion binds, as it does a large adsorbed molecule, far too high. The methods' agreement is therefore also counted without it."], "members": [{"member": "0", "note": "Its own record lists a doubt.", "r²SCAN+rVV10": 0.31, "rev-vdW-DF2": 0.26, "RPBE": -0.09}, {"member": "1", "note": "Its own record lists a doubt. It counts from a form of the surface 0.22 eV below the prepared one.", "r²SCAN+rVV10": 0.19, "rev-vdW-DF2": 0.23, "RPBE": 0.39}], "agreement": {"margin": 0.03, "all methods but RPBE": {"on_each_member's_sign": {"agree": 2, "disagree": 0}, "on_each_pair's_order": {"agree": 0, "disagree": 0, "too_close_to_tell": 1}}, "all methods": {"on_each_member's_sign": {"agree": 1, "disagree": 1}, "on_each_pair's_order": {"agree": 0, "disagree": 1}}, "rev-vdW-DF2 against r²SCAN+rVV10": {"on_each_member's_sign": {"agree": 2, "disagree": 0}, "on_each_pair's_order": {"agree": 0, "disagree": 0, "too_close_to_tell": 1}, "mean_difference": -0.005, "mean_absolute_difference_as_percent_of_the_mean_size": 18.0, "mean_absolute_difference_in_changes_between_members_as_percent_of_their_mean_size": 75.0}, "RPBE against r²SCAN+rVV10": {"on_each_member's_sign": {"agree": 1, "disagree": 1}, "on_each_pair's_order": {"agree": 0, "disagree": 1}, "mean_difference": -0.1, "mean_absolute_difference_as_percent_of_the_mean_size": 120.0, "mean_absolute_difference_in_changes_between_members_as_percent_of_their_mean_size": 500.0}}}, {"quantity": "the desorption energy of the lowest adsorbed product found, in eV", "methods_and_checks": ["Plane-wave PAW DFT on slabs in the DFT code, with no zero-point terms. A learned potential proposed the structures, r²SCAN+rVV10 converged them, and any other method is a single point on those. This sort of step hasn't been checked against measurements. In a related check of 14 measured bonds of H, O, Cl and I atoms to metals, r²SCAN+rVV10 overbound by a mean 12% (28% in the four with a halogen), where RPBE erred by 5%. RPBE has no dispersion term, so can put a state that dispersion binds, as it does a large adsorbed molecule, far too high. The methods' agreement is therefore also counted without it."], "members": [{"member": "0", "note": "Its own record lists a doubt.", "r²SCAN+rVV10": 5.51, "rev-vdW-DF2": 5.84, "RPBE": 4.7}, {"member": "1", "note": "Its own record lists a doubt.", "r²SCAN+rVV10": 5.34, "rev-vdW-DF2": 5.54, "RPBE": 3.78}], "agreement": {"margin": 0.03, "all methods but RPBE": {"on_each_member's_sign": {"agree": 2, "disagree": 0}, "on_each_pair's_order": {"agree": 1, "disagree": 0}}, "all methods": {"on_each_member's_sign": {"agree": 2, "disagree": 0}, "on_each_pair's_order": {"agree": 1, "disagree": 0}}, "rev-vdW-DF2 against r²SCAN+rVV10": {"on_each_member's_sign": {"agree": 2, "disagree": 0}, "on_each_pair's_order": {"agree": 1, "disagree": 0}, "mean_difference": 0.265, "mean_absolute_difference_as_percent_of_the_mean_size": 4.9, "mean_absolute_difference_in_changes_between_members_as_percent_of_their_mean_size": 76.5}, "RPBE against r²SCAN+rVV10": {"on_each_member's_sign": {"agree": 2, "disagree": 0}, "on_each_pair's_order": {"agree": 1, "disagree": 0}, "mean_difference": -1.18, "mean_absolute_difference_as_percent_of_the_mean_size": 21.8, "mean_absolute_difference_in_changes_between_members_as_percent_of_their_mean_size": 441.2}}}, {"quantity": "the reaction energy, to the product in the gas, in eV", "methods_and_checks": ["Plane-wave PAW DFT on slabs in the DFT code, with no zero-point terms. A learned potential proposed the structures, r²SCAN+rVV10 converged them, and any other method is a single point on those. This sort of step hasn't been checked against measurements. In a related check of 14 measured bonds of H, O, Cl and I atoms to metals, r²SCAN+rVV10 overbound by a mean 12% (28% in the four with a halogen), where RPBE erred by 5%. RPBE has no dispersion term, so can put a state that dispersion binds, as it does a large adsorbed molecule, far too high. The methods' agreement is therefore also counted without it."], "members": [{"member": "0", "note": "Its own record lists a doubt.", "r²SCAN+rVV10": 5.83, "rev-vdW-DF2": 6.1, "RPBE": 4.6}, {"member": "1", "note": "Its own record lists a doubt. It counts from a form of the surface 0.22 eV below the prepared one.", "r²SCAN+rVV10": 5.53, "rev-vdW-DF2": 5.77, "RPBE": 4.18}], "agreement": {"margin": 0.03, "all methods but RPBE": {"on_each_member's_sign": {"agree": 2, "disagree": 0}, "on_each_pair's_order": {"agree": 1, "disagree": 0}}, "all methods": {"on_each_member's_sign": {"agree": 2, "disagree": 0}, "on_each_pair's_order": {"agree": 1, "disagree": 0}}, "rev-vdW-DF2 against r²SCAN+rVV10": {"on_each_member's_sign": {"agree": 2, "disagree": 0}, "on_each_pair's_order": {"agree": 1, "disagree": 0}, "mean_difference": 0.255, "mean_absolute_difference_as_percent_of_the_mean_size": 4.5, "mean_absolute_difference_in_changes_between_members_as_percent_of_their_mean_size": 10.0}, "RPBE against r²SCAN+rVV10": {"on_each_member's_sign": {"agree": 2, "disagree": 0}, "on_each_pair's_order": {"agree": 1, "disagree": 0}, "mean_difference": -1.29, "mean_absolute_difference_as_percent_of_the_mean_size": 22.7, "mean_absolute_difference_in_changes_between_members_as_percent_of_their_mean_size": 40.0}}}]}